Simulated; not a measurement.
{"formula": "CaZnGe", "space_group": "P6_3/mmc", "property": "band gap", "method": {"name": "HSE06, without phonons or spin–orbit coupling", "program": "dft", "known_error": "In our tests HSE06 closed several narrow gaps, of up to 0.3 eV, and an optical one of 0.75 eV. A zero can also be false where the real crystal has a lower symmetry."}, "notes": ["The remaining notes are on the crystal's structure and ground state.", "A crystal with this formula and space group has been made, but this one began from another, predicted structure, and needn't have the same arrangement of atoms."], "structure": {"cell": {"a": 4.222, "c": 17.044}, "sites": [["Ca", "2a", 0, 0, 0], ["Ca", "2b", 0, 0, 0.25], ["Zn", "4f", "1/3", "2/3", 0.1254], ["Ge", "4f", "1/3", "2/3", 0.6224]], "relaxed_in": "r²SCAN", "starting_structure": "a calculated one from the Alexandria database"}, "values": {"band_gap_eV": 0.0}, "ground_state": {"method": "r²SCAN", "program": "dft", "energy_above_hull_meV_per_atom": 28, "band_gap_eV": 0.0, "magnetic_order": "none"}, "notes_on_the_results": {"notes": ["The remaining notes are on the crystal's structure and ground state.", "The crystal lies 28 meV per atom above another structure of this formula, one from the Materials Project in space group P6_3/mmc too but with its atoms arranged differently."]}, "run_times": {"this_property": ["HSE06 single point with band energies (12 atoms, 98 k-points, bands at 3 k-points): 22 s on 16 vCPUs (AMD EPYC)."]}}